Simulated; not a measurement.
{"formula": "Na4B2O5", "space_group": "C2/c", "property": "elastic stiffness", "method": {"name": "r²SCAN, from the stresses under strains of about 1% with the atoms relaxed, at 0 K", "program": "dft", "known_error": "In our tests of r²SCAN on semiconductors and insulators without moments, the bulk modulus was typically 6% from the measured one (167 crystals), and the shear modulus 4%, mostly too high (57)."}, "notes": ["The constants are the independent ones, in Voigt's notation, with x along a and y in the plane of a and b.", "The first three moduli are a polycrystal's, as Hill's means of Reuss's and Voigt's bounds, and they give the sound speeds and the Debye temperature. The hydrostatic bulk modulus is a single crystal's, in the limit of zero pressure. The minimum conductivity is Cahill's estimate of what vibrations alone would carry in the same solid fully disordered, at high temperature, and isn't the crystal's.", "An elastically stable crystal can still have unstable vibrations.", "The remaining notes are on the crystal's structure and ground state.", "The gap in r²SCAN is typically 20 to 30% too narrow, by our tests."], "values": {"bulk_modulus_GPa": 58.0, "shear_modulus_GPa": 28.5, "young_modulus_GPa": 73.5, "poisson_ratio": 0.29, "elastically_stable": true, "elastic_constants_GPa": {"C11": 147, "C12": 45.1, "C13": 46.7, "C22": 117, "C23": 34.9, "C33": 57.4, "C44": 21.9, "C55": 38.4, "C66": 28.4, "C15": -15.1, "C25": 4.2, "C35": -0.8, "C46": -0.4}, "density_g_per_cm3": 2.61, "hydrostatic_bulk_modulus_GPa": 52.2, "bulk_modulus_bounds_GPa": [52.2, 63.9], "shear_modulus_bounds_GPa": [26.3, 30.7], "universal_anisotropy_index": 1.1, "bulk_over_shear_modulus": 2.04, "young_moduli_along_x_y_z_GPa": [100, 91.7, 38.3], "linear_compressibilities_along_x_y_z_per_TPa": [1.16, 3.88, 14.1], "longitudinal_sound_speed_km_per_s": 6.06, "transverse_sound_speed_km_per_s": 3.3, "mean_sound_speed_km_per_s": 3.68, "debye_temperature_K": 490, "minimum_lattice_thermal_conductivity_W_per_m_K": 1.4}, "structure": {"cell": {"a": 10.605, "b": 7.965, "c": 6.213, "beta": 110.46}, "sites": [["Na", "8f", 0.133, 0.0368, 0.4226], ["Na", "8f", 0.1417, 0.3267, 0.7734], ["B", "8f", 0.0914, 0.3377, 0.1669], ["O", "4e", 0, 0.4279, 0.25], ["O", "8f", 0.0452, 0.197, 0.0397], ["O", "8f", 0.2167, 0.4021, 0.2152]], "relaxed_in": "r²SCAN", "starting_structure": "a measured one from the Crystallography Open Database"}, "ground_state": {"method": "r²SCAN", "program": "dft", "energy_above_hull_meV_per_atom": 0, "magnetic_order": "none"}, "run_times": {"this_property": ["r²SCAN relaxation in a fixed cell for the elastic constants, 9 runs (22 atoms, 75 k-points): from 13 s (5 steps) to 25 s (6 steps) on 16 vCPUs (AMD EPYC), summing to 2.7 min."]}}